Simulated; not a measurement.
{"formula": "BaSnSi3O9", "space_group": "P-6c2", "property": "point defect", "of": {"defect": "La on Ba's site"}, "method": {"name": "HSE06 supercell at one k-point, with the atoms held where r²SCAN left them after a search in PBEsol, and corrected for its size", "program": "VASP 6.6.1, with our DFT code for the band gap and the permittivities, and pydefect 0.10.1 for the correction", "known_error": "Twenty donors' levels were 0.13 eV from measured ones on average, but the eight deeper than 0.1 eV were 0.3 off and the worst 1.2."}, "notes": ["Charges from +1 to −1 were calculated, in a supercell of 84 atoms whose images lie 9.9 Å apart. There, at one mean-value k-point, away from Γ, VASP relaxed 13 defect structures with PBEsol, and then, with r²SCAN, the best at each charge that the defect held. A relaxation stops, often at its first step in the second functional, once it is predicted to gain under 4 meV more in the first or 8 meV in the second, and that gain is counted. One that runs out of steps may have up to 50 meV left. The size correction (after Kumagai and Oba) uses a static permittivity of 7.2 to 8.1 by axis.", "Where La has a partly filled d or f shell, its levels are less sure, since its structures and spins come from semilocal functionals, and a hybrid too can misplace such a shell.", "This La has its usual valence at a charge of +1, so at −1 the last electrons may be trapped on the host's atoms beside it. Only the nearest neighbours are listed, so longer bonds may be left out.", "The remaining notes are on the crystal's structure and ground state.", "The gap in r²SCAN is typically 20 to 30% too narrow, by our tests."], "caution": "Some of these results are doubtful; see the notes after them.", "structure": {"cell": {"a": 6.753, "c": 9.888}, "sites": [["Ba", "2a", 0, 0, 0], ["Sn", "2c", "1/3", "2/3", 0], ["Si", "6k", 0.4479, 0.0503, 0.25], ["O", "6k", 0.4173, 0.2774, 0.25], ["O", "12l", 0.0873, 0.41, 0.1144]], "relaxed_in": "r²SCAN", "starting_structure": "a measured one from the Crystallography Open Database"}, "values": {"host_band_gap_eV": 5.8, "stable_charges": null, "transition_levels": [{"charges": "+1/-1", "above_valence_band_eV": null, "below_conduction_band_eV": null}]}, "ground_state": {"method": "r²SCAN", "program": "our DFT code", "energy_above_hull_meV_per_atom": 0, "magnetic_order": "none"}, "notes_on_the_results": {"notes": ["VASP then ran HSE06 on three of the defect's structures and on the perfect cell, with the atoms held. Those are the states that were stable in r²SCAN or might become so, with any other spin that lay lowest in PBEsol but that neither of the two could hold, and the hybrid hasn't tested any other charge. The valence-band top is the perfect cell's highest level, moved by r²SCAN's step from its k-point to the true top, and the gap of 5.8 eV is HSE06's by our DFT code. These values leave out spin–orbit coupling, which hardly changes the ground state's gap.", "The study in r²SCAN has these doubts. At a charge of 0 the electron settles on La, whose empty 4f levels r²SCAN puts too low, so that charge's energy and levels aren't settled. The hybrid ran only on its structures, so a level beside a charge of 0 isn't settled here either.", "As the Fermi level rises through the gap, the defect's charge seems to go from +1 to −1. (+1/−1) isn't settled: at a charge of 0, the study in r²SCAN, with self-interaction taken out, traps its electron, and the hybrid binds it less than that study does, and by under 0.6 eV if at all, on a structure from that study. Whatever that state's energy, the charges +1 and −1 cross 4.73 eV above the valence-band top and 1.06 eV below the conduction-band bottom, so the donor level is at least that deep. The charge of −1 may not be stable at all, since the state at a charge of 0 may lie lower.", "Counting from the valence-band top, the study from r²SCAN's energies, in the same gap, has (+1/0) at 3.61 eV. That study's energy at a charge of 0 isn't plain r²SCAN's, whose self-interaction tends to spread a carrier. The trapped electron's energy is taken from its orbital, as calculated in the same structure without that carrier. Not all of that study's levels are settled.", "At a charge of +1, it has 6 O at 2.56 Å, where Ba had 6 O at 2.77 Å. At a charge of −1, it has 6 O at 2.20 to 2.65 Å, where Ba had 6 O at 2.77 Å, and 2 O atoms have moved 0.9 to 1.0 Å towards the defect's site.", "With self-interaction taken out, the study in r²SCAN traps an electron 2.19 eV from the conduction-band bottom, at a charge of 0. Methods can differ by half an eV or more on such a carrier, even on one structure.", "These further numbers aren't settled. A state at a charge of 0 isn't counted, since a carrier is bound less than in r²SCAN with its self-interaction taken out. If it is counted, then by HSE06's own states, at +1, 0 and −1, the metastable (+1/0) lies 0.49 eV below the conduction-band bottom.", "No starting structure put a second electron into the first one's distortion, so a state with two may lie lower than any here, which would deepen its level or add one.", "HSE06 often makes so wide a gap too narrow, by a few tenths of an eV or, in the widest, by over 2 eV, so levels may lie further from one edge or both than is given, and one just inside the true gap may be missed."]}, "run_times": {"this_property": ["Our DFT code, r²SCAN single point (28 atoms, 48 k-points): 6 s on 16 vCPUs (AMD EPYC).", "Our DFT code, HSE06 single point with band energies (28 atoms, 18 k-points, bands at 1 k-point): 85 s on 16 vCPUs (AMD EPYC).", "Our DFT code, r²SCAN single point with band energies (28 atoms, 75 k-points, bands at 4 k-points): 21 s on 4 vCPUs (AMD EPYC).", "Our DFT code, r²SCAN DFPT Γ-point phonons, permittivity and Born charges with their ground state (28 atoms, 48 k-points, further k-points of its own for the field's response): 3.0 min on 4 vCPUs (AMD EPYC 9R45).", "pydefect, finite-size charge corrections, 19 runs: 2 to 4 s each on 4 vCPUs, summing to 52 s.", "Its runs, timed or not, include those on the perfect crystal, and the semilocal search for the defect's structures."]}}